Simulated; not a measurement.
{"formula": "CuI", "space_group": "F-43m", "property": "sound speeds, the Debye temperature, and rough estimates of the thermal conductivity", "method": {"name": "Christoffel's equation for sound, starting from the crystal as relaxed in PBE", "program": "dft", "run_in": "PBE", "by_quantity": ["Debye temperature, longitudinal speed of sound, transverse speed of sound: PBE, from the elastic constants"], "in_general": "The elastic constants, from strained cells in the ground state's own method, give the speeds and the Debye temperature. Cahill's model gives the conductivity of a glass, and Slack's formula a rough one for the crystal, with no scattering calculated and the anharmonicity guessed from Poisson's ratio. In our test on 51 measured crystals, with r²SCAN's elastic constants, Slack's was typically off by a factor of 2.6, either way. The ground state's own program gives the stresses. Our own scripts fit the elastic constants to them, and apply the published formulas."}, "structure": {"cell": {"a": 6.079}, "sites": [["Cu", "4a", 0, 0, 0], ["I", "4c", 0.25, 0.25, 0.25]], "relaxed_in": "PBE", "starting_structure": "a measured one from the Crystallography Open Database"}, "values": {"longitudinal_sound_speed_of_a_polycrystal_in_km/s": 3.24, "shear_sound_speed_of_a_polycrystal_in_km/s": 1.64, "Debye_mean_of_the_sound_speeds_in_km/s": 1.82, "highest_sound_speed_in_any_direction_in_km/s": 3.47, "lowest_sound_speed_in_any_direction_in_km/s": 1.26, "acoustic_impedance_of_a_polycrystal_in_MRayl": 18.3, "Debye_temperature_from_the_elastic_constants_in_K": 178, "least_lattice_thermal_conductivity_at_300_K_by_Cahill's_model_in_W/(m_K)": 0.38, "lattice_thermal_conductivity_at_300_K_by_Slack's_formula_in_W/(m_K)": 2.7}, "notes_on_the_results": {"notes": ["Sound, from the elastic constants by the DFT code's PBE: in a polycrystal 3.24 km/s lengthwise and 1.64 in shear, from a bulk modulus of 39.0 GPa, a shear modulus of 15.2 GPa and a density of 5.63 g/cm³. Its acoustic impedance is 18.3 MRayl.", "The three waves' speeds in km/s are 3.00, 1.96 and 1.96 along a. Over all directions they range from 1.26 to 3.47.", "Debye temperature: 178 K, from a mean speed of 1.82 km/s, which is over the single crystal's directions and weights the slowest waves most.", "Cahill's model gives 0.38 W/(m K) at 300 K for the conductivity that its lattice would have as a glass, which is roughly the least that it could have.", "Slack's formula gives 2.7 W/(m K) at 300 K, for 2 atoms in the primitive cell and a Grüneisen parameter of 1.96, which is only guessed from Poisson's ratio, 0.33. No scattering of phonons was calculated."]}, "run_times": {"this_calculation": ["PBE relaxation in a fixed cell for the elastic constants, 2 runs (2 atoms, 7×7×7 k-mesh, 3 steps): 5 s each on 4 vCPUs (Intel Xeon)."]}}